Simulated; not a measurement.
{"fragment": "H2", "formula": "H2", "face": "CoSi₂(110)", "about": "Part of a network of reactions for the thermal atomic layer deposition of CoSi2 on itself. The slab was cut from the crystal at rev-vdW-DF2's lattice (a = 5.349 Å), and is 7.6 Å thick, with its lowest 60% of atoms held and Co and Si outermost. In rev-vdW-DF2 its surface energy is 16% above that of the lowest face that was tried, (111), at chemical potentials midway between those of the film's equilibria with its two neighbouring solids. In rev-vdW-DF2's tests of this slab with Cl, CO and an adatom, a finer k-mesh than the energies' moved an energy of adsorption by up to 0.03 eV (1.8%), a wider cell (where the site was the same) by 0.02 eV (1.3%), and more held layers by 0.03 eV (1.8%), where the percentages are of those energies' mean size.", "method": "Plane-wave PAW DFT. rev-vdW-DF2 made the structures and vibrations, from starts that learned potentials proposed, and r²SCAN+rVV10, optB88-vdW and RPBE are single points on those structures. optB88-vdW is close kin to rev-vdW-DF2, so their agreement shows little, and RPBE has no dispersion, so it binds large fragments too weakly. A star marks what is adsorbed. Each fragment is alone in its cell on a clean face, where a film that grows is crowded and rough. Energies are electronic, with no zero-point energy unless they say so. The slab is Co30Si60, with its lowest 54 atoms held, in a cell of 1.21 nm² by 22.5 Å, with a dipole correction. Its k-mesh is 2×2 shifted for structures and 3×3 shifted for energies, which are extrapolated from a Gaussian smearing of 0.2 eV. Each energy had a search for lower electronic states. rev-vdW-DF2's also tested for a magnet, and the other methods have spin only where it found one. Free molecules and solids were relaxed in rev-vdW-DF2 too, in cells and meshes of their own, and each method has one cutoff for them and the slab. Atoms count as bonded within 1.22 times the sum of their covalent radii plus 0.1 Å, and hollows of different stacking aren't told apart. Wavenumbers are with the slab held still, so by the reduced mass the stretch of a bond to one of its atoms is too low, by up to about half where that atom is much the lighter.", "search": "The learned potential PET-MAD relaxed 40 starts, which were made by bringing the free molecule down onto the face, and as that could put its centre on the slab, 24 more that were docked. It then tried 16 changes to the lowest. Another learned potential relaxed 48 more starts. DFT relaxed 4 of the proposed structures.", "known_errors": ["Against 9 binding energies of H, O and small molecules on Ru, Rh and Ir, derived from measurements, the mean absolute error was 0.33 eV (29% of the mean size) in rev-vdW-DF2, 0.49 (43%) in r²SCAN+rVV10, 0.33 (29%) in optB88-vdW and 0.29 (25%) in RPBE. In rev-vdW-DF2, all of them were too strong. RPBE's error is mostly that of NH₃ and two alkanes, which it binds too weakly or not at all. In rev-vdW-DF2, 7 differences between them of over 0.2 eV (0.61 on average) were 25% off, and 100% had the right sign. So rev-vdW-DF2 missed our pass mark (0.2 eV and 25%, with differences under 50% off and 85% right in sign). Trends between faces are barely tested. No measured case had a halogen, a precursor or a large ligand, or was on Mo or a compound.", "A random 75 early fragments were searched again, about three times as hard and from another seed. In rev-vdW-DF2 that found a state over 0.1 eV lower (3% of a mean formation energy) in 6 of them, by at most 0.8 eV. The larger ones among them had had about 50 to 65 starts on PET-MAD, where later ones have 112."], "adsorption_energy_eV": {"reaction": "H2(g) → H2*", "rev-vdW-DF2": -0.39, "r²SCAN+rVV10": -0.52, "optB88-vdW": -0.36, "RPBE": -0.22, "range": "0.30 eV, 81% of their mean size (0.16 eV without RPBE)", "signs": "agree"}, "desorption": {"about": "Whole, by detailed balance with an ideal gas, assuming that every collision sticks with no barrier, on 15 sites a nm². It may react sooner. The adsorbate's atoms vibrate harmonically on a rigid slab, with imaginary modes and those under 50 cm⁻¹ raised to that, which understates the entropy of what is loosely bound.", "°C": [200, 300, 400], "rev-vdW-DF2_zero_point_change_on_adsorbing_eV": 0.12, "free_energy_of_adsorption_at_10_Pa_eV": {"rev-vdW-DF2": [0.61, 0.81, 1.01], "r²SCAN+rVV10": [0.48, 0.68, 0.88], "optB88-vdW": [0.64, 0.84, 1.04], "RPBE": [0.78, 0.98, 1.18]}, "log10_rate_constant_per_s": {"rev-vdW-DF2": [11.3, 11.8, 12.2], "r²SCAN+rVV10": [9.9, 10.7, 11.2], "optB88-vdW": [11.6, 12.1, 12.4], "RPBE": [13.1, 13.3, 13.5], "range": [3.2, 2.6, 2.3], "range_without_RPBE": [1.7, 1.4, 1.2]}}, "in_rev-vdW-DF2": {"bonded": "H to 1 Co (×2)", "bonds_to_the_slab_Å": {"H1–Co(s)": [1.65], "H2–Co(s)": [1.65]}, "own_bonds_Å": {"H1–H2": 0.86}, "bader_charge_e": -0.04, "bader_charges_e": {"H1": -0.02, "H2": -0.02}, "work_function_eV": {"clean": 5.09, "with_it": 4.92}, "d_band_centre_of_the_bonded_atoms_when_clean_eV": -1.17, "largest_move_of_a_slab_atom_Å": 0.15, "wavenumbers_cm-1": "239 356 412 907 1595 2797", "structure_Å": "H1 0.00 0.00 1.74; H2 -0.85 -0.16 1.74; Co(s) -0.43 -0.08 0.15"}, "run_times": ["a search for a fragment's poses with the learned potential PET-MAD (92 atoms): 335 s on 16 vCPUs (AMD EPYC).", "relaxations with a learned potential, and not DFT (92 atoms): 3 s on one shared H100.", "rev-vdW-DF2 relaxation of a slab, 5 runs (90 to 92 atoms): 25 to 120 s each on 16 vCPUs (AMD EPYC, Intel Xeon).", "rev-vdW-DF2 single point on a slab, with a search for lower electronic states, 3 runs (90 to 92 atoms): 28 to 246 s each on 16 vCPUs (AMD EPYC).", "r²SCAN+rVV10 single point on a slab, with a search for lower electronic states, 2 runs (90 to 92 atoms): 234 to 397 s each on 16 vCPUs (Intel Xeon).", "optB88-vdW single point on a slab, with a search for lower electronic states, 2 runs (90 to 92 atoms): 46 to 91 s each on 16 vCPUs (Intel Xeon).", "RPBE single point on a slab, with a search for lower electronic states, 2 runs (90 to 92 atoms): 50 to 62 s each on 16 vCPUs (Intel Xeon).", "rev-vdW-DF2 force constants of an adsorbate by finite differences in the DFT code (92 atoms): 502 s on 16 vCPUs (Intel Xeon)."]}